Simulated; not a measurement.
{"material": "amorphous AlTaO₄ on 4H-SiC", "family": "amorphous insulators on GaN and silicon carbide", "design": {"channel": "4H-SiC", "host": "Al", "guest": "Ta", "share": 0.5, "nitrogen": 0}, "what": "one periodic stack of amorphous AlTaO₄ and 4H-SiC(0001), with two interfaces", "formula": "Al17Ta17C120H24O80Si120", "method": "Quenched from the melt with the learned potential PET-MAD, and partly relaxed in r²SCAN with the channel's inner planes held. The barriers use this stack's line-up, HSE06 edges for the channel, and dielectric-dependent PBE0 edges for the vibrating glass. The channel is two mirrored halves, whose backs are capped with hydrogen and face each other across a gap.", "check_against_measurements": {"summary": "Barriers for holes were compared with 18 photoemission values from three groups, mostly of simple oxides on GaN. A change of insulator within one group's values was 0.63 eV off, against 1.03 eV for predicting no change, but among the metal oxides alone it was hardly better than predicting no change. Barriers for electrons failed the same check (1.6 eV off, no better than no change), and oxynitrides, the interface's own dipole and the other properties are unchecked.", "properties": {"barrier for holes": {"bar": "missed, with an error in a change of 0.63 eV, where 0.5 was allowed and predicting no change gives 1.03", "least_change_taken_as_resolved": "0.65 eV"}}, "failed": {"barrier for electrons": "an error in a change of 1.63 eV, against a bar of 0.50 and 1.60 for predicting no change"}}, "known_limit": "Against 12 measured cases on GaN and SiC, ten of this method's conduction edges were within about 0.8 eV, as often high as low. MgO's was about 3 eV too low, and that of an oxide of Al and Ti 1.5 eV too high. So a change in the barrier for electrons between insulators was no better than predicting none.", "caveats": ["By our own rule, a cell is partly crystallised if its cations' strongest Bragg peak is over half a perfect crystal's. Glassy ones have 0.15 to 0.4 of it, and some lie between.", "The hybrid's gaps of these glasses can miss those of real films by about 2 eV either way. Silica's is 9.9 eV against a measured 8.9 (Afanas'ev and Stesmans, 2000), and MgO's barriers on GaN are 2.3 eV for holes and 0.1 for electrons, against a measured 1.2 and 2.8 (Supardan and colleagues, 2019)."], "against_photoemission": "This very pair wasn't compared. In the check's Al₂O₃ on 4H-SiC, the insulator's conduction edge over the channel's valence edge is 0.82 eV below one group's measured value, and the barrier for holes is 0.71 eV above one group's measured value. In the check's Al₂Hf₂O₇ on 4H-SiC, the insulator's conduction edge over the channel's valence edge is 0.24 eV below one group's measured value, and the barrier for holes is 1.01 eV above one group's measured value. This design may miss by another amount.", "quench_ps": 13.8, "partly_crystallised": false, "strongest_bragg_peak_of_the_cations": 0.32, "barriers_ev": {"electrons": 0.289, "holes": 2.936}, "r2scan_gap_at_one_k_point_ev": 2.032, "largest_force_left_ev_angstrom": 0.034, "structure_from_learned_potential": {"lattice_angstrom": [[9.228, 5.328, 0.0], [-9.228, 5.328, 0.0], [0.0, 0.0, 45.494]], "sites_fractional": [["Si", 0.9993, 0.5023, 0.6019], ["Si", 0.1677, 0.8377, 0.6012], ["Si", 0.0024, 0.0041, 0.6032], ["Si", 0.1694, 0.3382, 0.603], ["Si", 0.3333, 0.6674, 0.6008], ["Si", 0.3344, 0.172, 0.602], ["Si", 0.5019, 0.5034, 0.6029], ["Si", 0.6651, 0.8428, 0.6051], ["Si", 0.4947, 0.0018, 0.6029], ["Si", 0.6693, 0.3373, 0.6033], ["Si", 0.8362, 0.6706, 0.6034], ["Si", 0.8294, 0.1687, 0.604], ["C", 0.166, 0.6688, 0.5884], ["C", 0.3326, 0.0038, 0.5882], ["C", 0.1665, 0.171, 0.5886], ["C", 0.3346, 0.5019, 0.5879], ["C", 0.499, 0.8367, 0.5889], ["C", 0.5034, 0.3375, 0.5885], ["C", 0.6686, 0.674, 0.5909], ["C", 0.8338, 0.0042, 0.5902], ["C", 0.6643, 0.1669, 0.5891], ["C", 0.8347, 0.5041, 0.5885], ["C", 0.0004, 0.8363, 0.5885], ["C", 0.9991, 0.3341, 0.5897], ["Si", 0.1661, 0.6668, 0.5468], ["Si", 0.3335, 0.001, 0.5469], ["Si", 0.1665, 0.1676, 0.5472], ["Si", 0.3335, 0.4998, 0.5469], ["Si", 0.5004, 0.834, 0.5473], ["Si", 0.5008, 0.3341, 0.5473], ["Si", 0.667, 0.6684, 0.5481], ["Si", 0.8332, 0.0008, 0.5479], ["Si", 0.6661, 0.1665, 0.5475], ["Si", 0.8334, 0.5008, 0.5472], ["Si", 0.9999, 0.8337, 0.5471], ["Si", 0.9995, 0.3328, 0.5475], ["C", 0.1667, 0.5, 0.5333], ["C", 0.3333, 0.8333, 0.5333], ["C", 0.1667, 1.0, 0.5333], ["C", 0.3333, 0.3333, 0.5333], ["C", 0.5, 0.6667, 0.5333], ["C", 0.5, 0.1667, 0.5333], ["C", 0.6667, 0.5, 0.5333], ["C", 0.8333, 0.8333, 0.5333], ["C", 0.6667, 1.0, 0.5333], ["C", 0.8333, 0.3333, 0.5333], ["C", 0.0, 0.6667, 0.5333], ["C", 0.0, 0.1667, 0.5333], ["Si", 0.1667, 0.5, 0.4917], ["Si", 0.3333, 0.8333, 0.4917], ["Si", 0.1667, 1.0, 0.4917], ["Si", 0.3333, 0.3333, 0.4917], ["Si", 0.5, 0.6667, 0.4917], ["Si", 0.5, 0.1667, 0.4917], ["Si", 0.6667, 0.5, 0.4917], ["Si", 0.8333, 0.8333, 0.4917], ["Si", 0.6667, 1.0, 0.4917], ["Si", 0.8333, 0.3333, 0.4917], ["Si", 0.0, 0.6667, 0.4917], ["Si", 0.0, 0.1667, 0.4917], ["C", 0.1667, 0.6667, 0.4778], ["C", 0.3333, 0.0, 0.4778], ["C", 0.1667, 0.1667, 0.4778], ["C", 0.3333, 0.5, 0.4778], ["C", 0.5, 0.8333, 0.4778], ["C", 0.5, 0.3333, 0.4778], ["C", 0.6667, 0.6667, 0.4778], ["C", 0.8333, 0.0, 0.4778], ["C", 0.6667, 0.1667, 0.4778], ["C", 0.8333, 0.5, 0.4778], ["C", 0.0, 0.8333, 0.4778], ["C", 0.0, 0.3333, 0.4778], ["Si", 0.1667, 0.6667, 0.4363], ["Si", 0.3333, 0.0, 0.4363], ["Si", 0.1667, 0.1667, 0.4363], ["Si", 0.3333, 0.5, 0.4363], ["Si", 0.5, 0.8333, 0.4363], ["Si", 0.5, 0.3333, 0.4363], ["Si", 0.6667, 0.6667, 0.4363], ["Si", 0.8333, 0.0, 0.4363], ["Si", 0.6667, 0.1667, 0.4363], ["Si", 0.8333, 0.5, 0.4363], ["Si", 0.0, 0.8333, 0.4363], ["Si", 0.0, 0.3333, 0.4363], ["C", 1.0, 0.5, 0.4226], ["C", 0.1667, 0.8333, 0.4226], ["C", 0.0, 0.0, 0.4226], ["C", 0.1667, 0.3333, 0.4226], ["C", 0.3333, 0.6667, 0.4226], ["C", 0.3333, 0.1667, 0.4226], ["C", 0.5, 0.5, 0.4226], ["C", 0.6667, 0.8333, 0.4226], ["C", 0.5, 1.0, 0.4226], ["C", 0.6667, 0.3333, 0.4226], ["C", 0.8333, 0.6667, 0.4226], ["C", 0.8333, 0.1667, 0.4226], ["Si", 1.0, 0.5, 0.381], ["Si", 0.1667, 0.8333, 0.381], ["Si", 0.0, 0.0, 0.381], ["Si", 0.1667, 0.3333, 0.381], ["Si", 0.3333, 0.6667, 0.381], ["Si", 0.3333, 0.1667, 0.381], ["Si", 0.5, 0.5, 0.381], ["Si", 0.6667, 0.8333, 0.381], ["Si", 0.5, 1.0, 0.381], ["Si", 0.6667, 0.3333, 0.381], ["Si", 0.8333, 0.6667, 0.381], ["Si", 0.8333, 0.1667, 0.381], ["C", 0.1667, 0.6667, 0.3671], ["C", 0.3333, 0.0, 0.3671], ["C", 0.1667, 0.1667, 0.3671], ["C", 0.3333, 0.5, 0.3671], ["C", 0.5, 0.8333, 0.3671], ["C", 0.5, 0.3333, 0.3671], ["C", 0.6667, 0.6667, 0.3671], ["C", 0.8333, 0.0, 0.3671], ["C", 0.6667, 0.1667, 0.3671], ["C", 0.8333, 0.5, 0.3671], ["C", 0.0, 0.8333, 0.3671], ["C", 0.0, 0.3333, 0.3671], ["H", 0.1667, 0.6667, 0.3436], ["H", 0.3333, 0.0, 0.3436], ["H", 0.1667, 0.1667, 0.3436], ["H", 0.3333, 0.5, 0.3436], ["H", 0.5, 0.8333, 0.3436], ["H", 0.5, 0.3333, 0.3436], ["H", 0.6667, 0.6667, 0.3436], ["H", 0.8333, 0.0, 0.3436], ["H", 0.6667, 0.1667, 0.3436], ["H", 0.8333, 0.5, 0.3436], ["H", 0.0, 0.8333, 0.3436], ["H", 0.0, 0.3333, 0.3436], ["Si", 0.0002, 0.502, 0.9999], ["Si", 0.1688, 0.8391, 0.0003], ["Si", 0.9957, 0.9997, 0.9993], ["Si", 0.1658, 0.3374, 0.9998], ["Si", 0.3361, 0.6704, 0.0012], ["Si", 0.3377, 0.1694, 0.9995], ["Si", 0.4994, 0.4979, 0.9994], ["Si", 0.667, 0.837, 0.0007], ["Si", 0.4988, 0.0, 0.9998], ["Si", 0.6678, 0.337, 0.9988], ["Si", 0.8356, 0.6667, 0.9999], ["Si", 0.8361, 0.1693, 0.9993], ["C", 0.1667, 0.6695, 0.0133], ["C", 0.3351, 0.0034, 0.0142], ["C", 0.1676, 0.168, 0.0119], ["C", 0.3346, 0.5013, 0.0136], ["C", 0.5017, 0.8366, 0.0149], ["C", 0.5012, 0.3341, 0.014], ["C", 0.6669, 0.6676, 0.0126], ["C", 0.8331, 0.0024, 0.0144], ["C", 0.6673, 0.1686, 0.0123], ["C", 0.8339, 0.5004, 0.014], ["C", 0.0003, 0.8355, 0.0135], ["C", 0.9998, 0.3359, 0.0141], ["Si", 0.1663, 0.6671, 0.0551], ["Si", 0.3338, 0.0009, 0.0554], ["Si", 0.1669, 0.1668, 0.0546], ["Si", 0.3337, 0.5, 0.0552], ["Si", 0.5006, 0.8343, 0.0557], ["Si", 0.5002, 0.3332, 0.0552], ["Si", 0.6666, 0.6666, 0.0548], ["Si", 0.8332, 0.0006, 0.0554], ["Si", 0.6669, 0.1671, 0.0546], ["Si", 0.8333, 0.4997, 0.0552], ["Si", 0.9999, 0.8337, 0.0551], ["Si", 0.9997, 0.3337, 0.0553], ["C", 0.1667, 0.5, 0.0691], ["C", 0.3333, 0.8333, 0.0691], ["C", 0.1667, 1.0, 0.0691], ["C", 0.3333, 0.3333, 0.0691], ["C", 0.5, 0.6667, 0.0691], ["C", 0.5, 0.1667, 0.0691], ["C", 0.6667, 0.5, 0.0691], ["C", 0.8333, 0.8333, 0.0691], ["C", 0.6667, 1.0, 0.0691], ["C", 0.8333, 0.3333, 0.0691], ["C", 0.0, 0.6667, 0.0691], ["C", 0.0, 0.1667, 0.0691], ["Si", 0.1667, 0.5, 0.1107], ["Si", 0.3333, 0.8333, 0.1107], ["Si", 0.1667, 1.0, 0.1107], ["Si", 0.3333, 0.3333, 0.1107], ["Si", 0.5, 0.6667, 0.1107], ["Si", 0.5, 0.1667, 0.1107], ["Si", 0.6667, 0.5, 0.1107], ["Si", 0.8333, 0.8333, 0.1107], ["Si", 0.6667, 1.0, 0.1107], ["Si", 0.8333, 0.3333, 0.1107], ["Si", 0.0, 0.6667, 0.1107], ["Si", 0.0, 0.1667, 0.1107], ["C", 0.1667, 0.6667, 0.1246], ["C", 0.3333, 0.0, 0.1246], ["C", 0.1667, 0.1667, 0.1246], ["C", 0.3333, 0.5, 0.1246], ["C", 0.5, 0.8333, 0.1246], ["C", 0.5, 0.3333, 0.1246], ["C", 0.6667, 0.6667, 0.1246], ["C", 0.8333, 0.0, 0.1246], ["C", 0.6667, 0.1667, 0.1246], ["C", 0.8333, 0.5, 0.1246], ["C", 0.0, 0.8333, 0.1246], ["C", 0.0, 0.3333, 0.1246], ["Si", 0.1667, 0.6667, 0.166], ["Si", 0.3333, 0.0, 0.166], ["Si", 0.1667, 0.1667, 0.166], ["Si", 0.3333, 0.5, 0.166], ["Si", 0.5, 0.8333, 0.166], ["Si", 0.5, 0.3333, 0.166], ["Si", 0.6667, 0.6667, 0.166], ["Si", 0.8333, 0.0, 0.166], ["Si", 0.6667, 0.1667, 0.166], ["Si", 0.8333, 0.5, 0.166], ["Si", 0.0, 0.8333, 0.166], ["Si", 0.0, 0.3333, 0.166], ["C", 1.0, 0.5, 0.1798], ["C", 0.1667, 0.8333, 0.1798], ["C", 0.0, 0.0, 0.1798], ["C", 0.1667, 0.3333, 0.1798], ["C", 0.3333, 0.6667, 0.1798], ["C", 0.3333, 0.1667, 0.1798], ["C", 0.5, 0.5, 0.1798], ["C", 0.6667, 0.8333, 0.1798], ["C", 0.5, 1.0, 0.1798], ["C", 0.6667, 0.3333, 0.1798], ["C", 0.8333, 0.6667, 0.1798], ["C", 0.8333, 0.1667, 0.1798], ["Si", 1.0, 0.5, 0.2214], ["Si", 0.1667, 0.8333, 0.2214], ["Si", 0.0, 0.0, 0.2214], ["Si", 0.1667, 0.3333, 0.2214], ["Si", 0.3333, 0.6667, 0.2214], ["Si", 0.3333, 0.1667, 0.2214], ["Si", 0.5, 0.5, 0.2214], ["Si", 0.6667, 0.8333, 0.2214], ["Si", 0.5, 1.0, 0.2214], ["Si", 0.6667, 0.3333, 0.2214], ["Si", 0.8333, 0.6667, 0.2214], ["Si", 0.8333, 0.1667, 0.2214], ["C", 0.1667, 0.6667, 0.2352], ["C", 0.3333, 0.0, 0.2352], ["C", 0.1667, 0.1667, 0.2352], ["C", 0.3333, 0.5, 0.2352], ["C", 0.5, 0.8333, 0.2352], ["C", 0.5, 0.3333, 0.2352], ["C", 0.6667, 0.6667, 0.2352], ["C", 0.8333, 0.0, 0.2352], ["C", 0.6667, 0.1667, 0.2352], ["C", 0.8333, 0.5, 0.2352], ["C", 0.0, 0.8333, 0.2352], ["C", 0.0, 0.3333, 0.2352], ["H", 0.1667, 0.6667, 0.2588], ["H", 0.3333, 0.0, 0.2588], ["H", 0.1667, 0.1667, 0.2588], ["H", 0.3333, 0.5, 0.2588], ["H", 0.5, 0.8333, 0.2588], ["H", 0.5, 0.3333, 0.2588], ["H", 0.6667, 0.6667, 0.2588], ["H", 0.8333, 0.0, 0.2588], ["H", 0.6667, 0.1667, 0.2588], ["H", 0.8333, 0.5, 0.2588], ["H", 0.0, 0.8333, 0.2588], ["H", 0.0, 0.3333, 0.2588], ["O", 0.3502, 0.8552, 0.9163], ["Ta", 0.2901, 0.798, 0.8501], ["Al", 0.4975, 0.4374, 0.7126], ["O", 0.1835, 0.4612, 0.9083], ["Ta", 0.27, 0.2931, 0.7678], ["O", 0.785, 0.0309, 0.7693], ["O", 0.6656, 0.3502, 0.9629], ["O", 0.1953, 0.7136, 0.6815], ["O", 0.0479, 0.1207, 0.7047], ["O", 0.9685, 0.1791, 0.9149], ["O", 0.5087, 0.241, 0.8482], ["O", 0.9326, 0.8933, 0.7428], ["O", 0.1799, 0.9924, 0.9102], ["O", 0.6819, 0.4836, 0.9143], ["O", 0.3319, 0.1841, 0.6373], ["O", 0.2144, 0.9851, 0.6843], ["Ta", 0.3616, 0.5164, 0.8842], ["O", 0.3483, 0.303, 0.6911], ["Ta", 0.5107, 0.3518, 0.934], ["O", 0.4176, 0.4755, 0.7449], ["O", 0.9689, 0.9919, 0.964], ["O", 0.1905, 0.3548, 0.6396], ["O", 0.9284, 0.6982, 0.8], ["Ta", 0.8684, 0.5526, 0.9318], ["Al", 0.0145, 0.2665, 0.7141], ["O", 0.4745, 0.9284, 0.6896], ["O", 0.3532, 0.687, 0.9661], ["Al", 0.8961, 0.9359, 0.7081], ["Al", 0.0528, 0.8866, 0.659], ["O", 0.1186, 0.7993, 0.7575], ["O", 0.4856, 0.8037, 0.7737], ["Al", 0.8516, 0.6093, 0.8323], ["O", 0.2534, 0.6537, 0.745], ["O", 0.5551, 0.316, 0.7274], ["Ta", 0.9118, 0.7229, 0.7603], ["O", 0.1336, 0.8138, 0.861], ["Al", 0.8038, 0.2012, 0.7722], ["O", 0.7279, 0.1975, 0.8696], ["Ta", 0.8409, 0.0058, 0.9346], ["O", 0.9755, 0.7062, 0.9087], ["Al", 0.7863, 0.6236, 0.6755], ["O", 0.9017, 0.4075, 0.9141], ["O", 0.6574, 0.5368, 0.828], ["O", 0.4811, 0.9855, 0.9638], ["Ta", 0.7572, 0.3555, 0.7217], ["O", 0.3583, 0.1708, 0.9624], ["Ta", 0.2999, 0.8189, 0.7678], ["O", 0.8577, 0.7481, 0.8558], ["Ta", 0.6689, 0.8405, 0.7814], ["O", 0.0002, 0.4902, 0.6386], ["O", 0.7588, 0.9714, 0.6977], ["Ta", 0.0219, 0.8927, 0.8818], ["O", 0.0101, 0.9981, 0.6388], ["O", 0.1579, 0.2302, 0.8013], ["O", 0.6646, 0.8516, 0.9644], ["O", 0.6832, 0.8342, 0.8218], ["Al", 0.343, 0.3388, 0.653], ["O", 0.6568, 0.8751, 0.6407], ["O", 0.0502, 0.3022, 0.8544], ["O", 0.846, 0.6575, 0.9645], ["Ta", 0.033, 0.3594, 0.9335], ["Al", 0.4939, 0.206, 0.7615], ["O", 0.9955, 0.4989, 0.9633], ["Al", 0.2938, 0.5312, 0.7312], ["O", 0.4774, 0.9935, 0.6392], ["O", 0.1725, 0.8478, 0.6377], ["O", 0.8858, 0.2813, 0.7373], ["O", 0.3038, 0.5276, 0.6935], ["Al", 0.2214, 0.1278, 0.7045], ["O", 0.6343, 0.5797, 0.6956], ["Ta", 0.4867, 0.8165, 0.9366], ["O", 0.8447, 0.5389, 0.7423], ["Al", 0.8351, 0.3472, 0.6599], ["O", 0.4085, 0.0181, 0.7615], ["O", 0.8567, 0.2602, 0.8078], ["O", 0.4916, 0.4923, 0.6385], ["O", 0.6759, 0.2519, 0.7636], ["O", 0.4945, 0.4735, 0.9637], ["Al", 0.4904, 0.367, 0.8298], ["O", 0.9173, 0.808, 0.687], ["O", 0.8509, 0.1714, 0.9633], ["O", 0.5419, 0.6348, 0.8682], ["Al", 0.5438, 0.1476, 0.8741], ["O", 0.4397, 0.3024, 0.7889], ["Al", 0.6809, 0.7031, 0.8447], ["O", 0.4542, 0.6578, 0.9156], ["O", 0.3378, 0.3744, 0.8471], ["O", 0.2719, 0.7886, 0.8089], ["O", 0.1525, 0.3491, 0.7427], ["O", 0.6937, 0.3471, 0.6383], ["Ta", 0.8858, 0.3143, 0.8467], ["O", 0.2865, 0.6304, 0.8622], ["O", 0.8789, 0.8992, 0.9062], ["O", 0.2656, 0.1531, 0.7435], ["Ta", 0.1812, 0.549, 0.6664], ["O", 0.8249, 0.4814, 0.6869], ["O", 0.0884, 0.0581, 0.858], ["Ta", 0.6502, 0.0073, 0.6701], ["O", 0.715, 0.2109, 0.6895], ["O", 0.8551, 0.6794, 0.6393], ["Al", 0.1545, 0.2292, 0.8411], ["O", 0.3895, 0.3763, 0.9075], ["O", 0.1539, 0.3489, 0.9645], ["Al", 0.3188, 0.9002, 0.6678], ["O", 0.6603, 0.9653, 0.9178], ["O", 0.7102, 0.6992, 0.7685], ["O", 0.3184, 0.6571, 0.6365], ["O", 0.1837, 0.8657, 0.9646], ["O", 0.4831, 0.1662, 0.9123], ["O", 0.8125, 0.1745, 0.6409], ["Ta", 0.3162, 0.9931, 0.9353], ["O", 0.914, 0.5011, 0.8464], ["O", 0.0103, 0.3741, 0.6853], ["O", 0.4502, 0.9631, 0.8622]]}, "structure_after_r2scan": {"lattice_angstrom": [[9.228, 5.328, 0.0], [-9.228, 5.328, 0.0], [0.0, 0.0, 45.494]], "sites_fractional": [["Si", 0.9986, 0.4987, 0.6018], ["Si", 0.1672, 0.8341, 0.6007], ["Si", 0.0015, 0.0002, 0.6032], ["Si", 0.1688, 0.335, 0.6027], ["Si", 0.3322, 0.6643, 0.6006], ["Si", 0.3335, 0.1689, 0.6019], ["Si", 0.501, 0.4999, 0.6028], ["Si", 0.664, 0.8386, 0.6044], ["Si", 0.494, 0.9989, 0.6027], ["Si", 0.6684, 0.3341, 0.6031], ["Si", 0.8362, 0.6673, 0.6032], ["Si", 0.8281, 0.1648, 0.6036], ["C", 0.1652, 0.6657, 0.5883], ["C", 0.332, 0.0012, 0.5882], ["C", 0.1654, 0.1677, 0.5886], ["C", 0.3342, 0.4996, 0.5879], ["C", 0.498, 0.8336, 0.5888], ["C", 0.5027, 0.3346, 0.5885], ["C", 0.6682, 0.6706, 0.5911], ["C", 0.8333, 0.001, 0.5902], ["C", 0.6635, 0.1644, 0.589], ["C", 0.8341, 0.5013, 0.5885], ["C", 0.9998, 0.8332, 0.5884], ["C", 0.9985, 0.3311, 0.5897], ["Si", 0.1658, 0.6662, 0.5468], ["Si", 0.3335, 0.0006, 0.5469], ["Si", 0.1662, 0.167, 0.5472], ["Si", 0.3335, 0.4994, 0.5469], ["Si", 0.5, 0.8335, 0.5472], ["Si", 0.5008, 0.3335, 0.5473], ["Si", 0.6669, 0.6676, 0.548], ["Si", 0.8332, 0.0003, 0.5478], ["Si", 0.6657, 0.1659, 0.5474], ["Si", 0.8334, 0.5004, 0.5472], ["Si", 0.9998, 0.8332, 0.5471], ["Si", 0.9995, 0.3322, 0.5475], ["C", 0.1667, 0.5, 0.5333], ["C", 0.3333, 0.8333, 0.5333], ["C", 0.1667, 1.0, 0.5333], ["C", 0.3333, 0.3333, 0.5333], ["C", 0.5, 0.6667, 0.5333], ["C", 0.5, 0.1667, 0.5333], ["C", 0.6667, 0.5, 0.5333], ["C", 0.8333, 0.8333, 0.5333], ["C", 0.6667, 1.0, 0.5333], ["C", 0.8333, 0.3333, 0.5333], ["C", 0.0, 0.6667, 0.5333], ["C", 0.0, 0.1667, 0.5333], ["Si", 0.1667, 0.5, 0.4917], ["Si", 0.3333, 0.8333, 0.4917], ["Si", 0.1667, 1.0, 0.4917], ["Si", 0.3333, 0.3333, 0.4917], ["Si", 0.5, 0.6667, 0.4917], ["Si", 0.5, 0.1667, 0.4917], ["Si", 0.6667, 0.5, 0.4917], ["Si", 0.8333, 0.8333, 0.4917], ["Si", 0.6667, 1.0, 0.4917], ["Si", 0.8333, 0.3333, 0.4917], ["Si", 0.0, 0.6667, 0.4917], ["Si", 0.0, 0.1667, 0.4917], ["C", 0.1667, 0.6667, 0.4778], ["C", 0.3333, 0.0, 0.4778], ["C", 0.1667, 0.1667, 0.4778], ["C", 0.3333, 0.5, 0.4778], ["C", 0.5, 0.8333, 0.4778], ["C", 0.5, 0.3333, 0.4778], ["C", 0.6667, 0.6667, 0.4778], ["C", 0.8333, 0.0, 0.4778], ["C", 0.6667, 0.1667, 0.4778], ["C", 0.8333, 0.5, 0.4778], ["C", 0.0, 0.8333, 0.4778], ["C", 0.0, 0.3333, 0.4778], ["Si", 0.1667, 0.6667, 0.4363], ["Si", 0.3333, 0.0, 0.4363], ["Si", 0.1667, 0.1667, 0.4363], ["Si", 0.3333, 0.5, 0.4363], ["Si", 0.5, 0.8333, 0.4363], ["Si", 0.5, 0.3333, 0.4363], ["Si", 0.6667, 0.6667, 0.4363], ["Si", 0.8333, 0.0, 0.4363], ["Si", 0.6667, 0.1667, 0.4363], ["Si", 0.8333, 0.5, 0.4363], ["Si", 0.0, 0.8333, 0.4363], ["Si", 0.0, 0.3333, 0.4363], ["C", 1.0, 0.5, 0.4226], ["C", 0.1667, 0.8333, 0.4226], ["C", 0.0, 0.0, 0.4226], ["C", 0.1667, 0.3333, 0.4226], ["C", 0.3333, 0.6667, 0.4226], ["C", 0.3333, 0.1667, 0.4226], ["C", 0.5, 0.5, 0.4226], ["C", 0.6667, 0.8333, 0.4226], ["C", 0.5, 1.0, 0.4226], ["C", 0.6667, 0.3333, 0.4226], ["C", 0.8333, 0.6667, 0.4226], ["C", 0.8333, 0.1667, 0.4226], ["Si", 1.0, 0.5, 0.381], ["Si", 0.1667, 0.8333, 0.381], ["Si", 0.0, 0.0, 0.381], ["Si", 0.1667, 0.3333, 0.381], ["Si", 0.3333, 0.6667, 0.381], ["Si", 0.3333, 0.1667, 0.381], ["Si", 0.5, 0.5, 0.381], ["Si", 0.6667, 0.8333, 0.381], ["Si", 0.5, 1.0, 0.381], ["Si", 0.6667, 0.3333, 0.381], ["Si", 0.8333, 0.6667, 0.381], ["Si", 0.8333, 0.1667, 0.381], ["C", 0.1667, 0.6667, 0.3671], ["C", 0.3333, 0.0, 0.3671], ["C", 0.1667, 0.1667, 0.3671], ["C", 0.3333, 0.5, 0.3671], ["C", 0.5, 0.8333, 0.3671], ["C", 0.5, 0.3333, 0.3671], ["C", 0.6667, 0.6667, 0.3671], ["C", 0.8333, 0.0, 0.3671], ["C", 0.6667, 0.1667, 0.3671], ["C", 0.8333, 0.5, 0.3671], ["C", 0.0, 0.8333, 0.3671], ["C", 0.0, 0.3333, 0.3671], ["H", 0.1667, 0.6667, 0.3436], ["H", 0.3333, 0.0, 0.3436], ["H", 0.1667, 0.1667, 0.3436], ["H", 0.3333, 0.5, 0.3436], ["H", 0.5, 0.8333, 0.3436], ["H", 0.5, 0.3333, 0.3436], ["H", 0.6667, 0.6667, 0.3436], ["H", 0.8333, 0.0, 0.3436], ["H", 0.6667, 0.1667, 0.3436], ["H", 0.8333, 0.5, 0.3436], ["H", 0.0, 0.8333, 0.3436], ["H", 0.0, 0.3333, 0.3436], ["Si", 0.9993, 0.4991, 0.0], ["Si", 0.1677, 0.836, 0.0004], ["Si", 0.9949, 0.9966, 0.9994], ["Si", 0.1652, 0.335, 0.9998], ["Si", 0.3357, 0.6673, 0.0013], ["Si", 0.3367, 0.1662, 0.9997], ["Si", 0.4984, 0.4949, 0.9994], ["Si", 0.6662, 0.8337, 0.0007], ["Si", 0.4981, 0.9969, 0.9998], ["Si", 0.6676, 0.3345, 0.999], ["Si", 0.8349, 0.6642, 0.9999], ["Si", 0.8354, 0.1664, 0.9992], ["C", 0.1665, 0.667, 0.0131], ["C", 0.3345, 0.0007, 0.0141], ["C", 0.1669, 0.1656, 0.0117], ["C", 0.334, 0.4988, 0.0136], ["C", 0.5011, 0.834, 0.0147], ["C", 0.5006, 0.3315, 0.0139], ["C", 0.6662, 0.6649, 0.0124], ["C", 0.8323, 0.9998, 0.0142], ["C", 0.6668, 0.166, 0.012], ["C", 0.8334, 0.4982, 0.014], ["C", 0.9996, 0.833, 0.0135], ["C", 0.9991, 0.3332, 0.014], ["Si", 0.1662, 0.6666, 0.0551], ["Si", 0.3337, 0.0004, 0.0554], ["Si", 0.1667, 0.1663, 0.0546], ["Si", 0.3336, 0.4995, 0.0552], ["Si", 0.5005, 0.8339, 0.0557], ["Si", 0.5001, 0.3328, 0.0552], ["Si", 0.6663, 0.6661, 0.0548], ["Si", 0.833, 0.0001, 0.0554], ["Si", 0.6667, 0.1666, 0.0546], ["Si", 0.8332, 0.4992, 0.0553], ["Si", 0.9998, 0.8332, 0.0551], ["Si", 0.9994, 0.3332, 0.0553], ["C", 0.1667, 0.5, 0.0691], ["C", 0.3333, 0.8333, 0.0691], ["C", 0.1667, 1.0, 0.0691], ["C", 0.3333, 0.3333, 0.0691], ["C", 0.5, 0.6667, 0.0691], ["C", 0.5, 0.1667, 0.0691], ["C", 0.6667, 0.5, 0.0691], ["C", 0.8333, 0.8333, 0.0691], ["C", 0.6667, 1.0, 0.0691], ["C", 0.8333, 0.3333, 0.0691], ["C", 0.0, 0.6667, 0.0691], ["C", 0.0, 0.1667, 0.0691], ["Si", 0.1667, 0.5, 0.1107], ["Si", 0.3333, 0.8333, 0.1107], ["Si", 0.1667, 1.0, 0.1107], ["Si", 0.3333, 0.3333, 0.1107], ["Si", 0.5, 0.6667, 0.1107], ["Si", 0.5, 0.1667, 0.1107], ["Si", 0.6667, 0.5, 0.1107], ["Si", 0.8333, 0.8333, 0.1107], ["Si", 0.6667, 1.0, 0.1107], ["Si", 0.8333, 0.3333, 0.1107], ["Si", 0.0, 0.6667, 0.1107], ["Si", 0.0, 0.1667, 0.1107], ["C", 0.1667, 0.6667, 0.1246], ["C", 0.3333, 0.0, 0.1246], ["C", 0.1667, 0.1667, 0.1246], ["C", 0.3333, 0.5, 0.1246], ["C", 0.5, 0.8333, 0.1246], ["C", 0.5, 0.3333, 0.1246], ["C", 0.6667, 0.6667, 0.1246], ["C", 0.8333, 0.0, 0.1246], ["C", 0.6667, 0.1667, 0.1246], ["C", 0.8333, 0.5, 0.1246], ["C", 0.0, 0.8333, 0.1246], ["C", 0.0, 0.3333, 0.1246], ["Si", 0.1667, 0.6667, 0.166], ["Si", 0.3333, 0.0, 0.166], ["Si", 0.1667, 0.1667, 0.166], ["Si", 0.3333, 0.5, 0.166], ["Si", 0.5, 0.8333, 0.166], ["Si", 0.5, 0.3333, 0.166], ["Si", 0.6667, 0.6667, 0.166], ["Si", 0.8333, 0.0, 0.166], ["Si", 0.6667, 0.1667, 0.166], ["Si", 0.8333, 0.5, 0.166], ["Si", 0.0, 0.8333, 0.166], ["Si", 0.0, 0.3333, 0.166], ["C", 1.0, 0.5, 0.1798], ["C", 0.1667, 0.8333, 0.1798], ["C", 0.0, 0.0, 0.1798], ["C", 0.1667, 0.3333, 0.1798], ["C", 0.3333, 0.6667, 0.1798], ["C", 0.3333, 0.1667, 0.1798], ["C", 0.5, 0.5, 0.1798], ["C", 0.6667, 0.8333, 0.1798], ["C", 0.5, 1.0, 0.1798], ["C", 0.6667, 0.3333, 0.1798], ["C", 0.8333, 0.6667, 0.1798], ["C", 0.8333, 0.1667, 0.1798], ["Si", 1.0, 0.5, 0.2214], ["Si", 0.1667, 0.8333, 0.2214], ["Si", 0.0, 0.0, 0.2214], ["Si", 0.1667, 0.3333, 0.2214], ["Si", 0.3333, 0.6667, 0.2214], ["Si", 0.3333, 0.1667, 0.2214], ["Si", 0.5, 0.5, 0.2214], ["Si", 0.6667, 0.8333, 0.2214], ["Si", 0.5, 1.0, 0.2214], ["Si", 0.6667, 0.3333, 0.2214], ["Si", 0.8333, 0.6667, 0.2214], ["Si", 0.8333, 0.1667, 0.2214], ["C", 0.1667, 0.6667, 0.2352], ["C", 0.3333, 0.0, 0.2352], ["C", 0.1667, 0.1667, 0.2352], ["C", 0.3333, 0.5, 0.2352], ["C", 0.5, 0.8333, 0.2352], ["C", 0.5, 0.3333, 0.2352], ["C", 0.6667, 0.6667, 0.2352], ["C", 0.8333, 0.0, 0.2352], ["C", 0.6667, 0.1667, 0.2352], ["C", 0.8333, 0.5, 0.2352], ["C", 0.0, 0.8333, 0.2352], ["C", 0.0, 0.3333, 0.2352], ["H", 0.1667, 0.6667, 0.2588], ["H", 0.3333, 0.0, 0.2588], ["H", 0.1667, 0.1667, 0.2588], ["H", 0.3333, 0.5, 0.2588], ["H", 0.5, 0.8333, 0.2588], ["H", 0.5, 0.3333, 0.2588], ["H", 0.6667, 0.6667, 0.2588], ["H", 0.8333, 0.0, 0.2588], ["H", 0.6667, 0.1667, 0.2588], ["H", 0.8333, 0.5, 0.2588], ["H", 0.0, 0.8333, 0.2588], ["H", 0.0, 0.3333, 0.2588], ["O", 0.349, 0.8478, 0.9163], ["Ta", 0.2882, 0.7849, 0.8503], ["Al", 0.4964, 0.4239, 0.7129], ["O", 0.1782, 0.45, 0.9079], ["Ta", 0.2663, 0.2755, 0.7676], ["O", 0.7817, 0.0135, 0.77], ["O", 0.6673, 0.3477, 0.9628], ["O", 0.1911, 0.7025, 0.6815], ["O", 0.0445, 0.1076, 0.7043], ["O", 0.9669, 0.1707, 0.9148], ["O", 0.5084, 0.2284, 0.8485], ["O", 0.9297, 0.88, 0.7429], ["O", 0.1783, 0.9794, 0.9098], ["O", 0.6763, 0.4735, 0.9142], ["O", 0.3314, 0.1806, 0.6372], ["O", 0.2094, 0.9719, 0.6838], ["Ta", 0.3564, 0.5011, 0.8843], ["O", 0.347, 0.2924, 0.6911], ["Ta", 0.5068, 0.3436, 0.9346], ["O", 0.4148, 0.4599, 0.7449], ["O", 0.9685, 0.9864, 0.9639], ["O", 0.1907, 0.3511, 0.6395], ["O", 0.9234, 0.6852, 0.7999], ["Ta", 0.8613, 0.5404, 0.9328], ["Al", 0.0125, 0.254, 0.7136], ["O", 0.4702, 0.9149, 0.689], ["O", 0.353, 0.6801, 0.9659], ["Al", 0.8922, 0.9231, 0.7081], ["Al", 0.043, 0.8695, 0.658], ["O", 0.1167, 0.7839, 0.7577], ["O", 0.4825, 0.7858, 0.7739], ["Al", 0.849, 0.5942, 0.8322], ["O", 0.2501, 0.6366, 0.7456], ["O", 0.5542, 0.3031, 0.7275], ["Ta", 0.9099, 0.709, 0.7601], ["O", 0.1296, 0.7952, 0.8619], ["Al", 0.8002, 0.1835, 0.7722], ["O", 0.7247, 0.1829, 0.8699], ["Ta", 0.8394, 0.9979, 0.9348], ["O", 0.9679, 0.6934, 0.9092], ["Al", 0.7835, 0.6108, 0.6754], ["O", 0.8967, 0.3972, 0.9143], ["O", 0.6544, 0.5206, 0.8276], ["O", 0.4801, 0.9791, 0.9635], ["Ta", 0.7555, 0.3406, 0.7217], ["O", 0.3586, 0.165, 0.9624], ["Ta", 0.2982, 0.8038, 0.7678], ["O", 0.8548, 0.7315, 0.856], ["Ta", 0.6655, 0.8222, 0.7816], ["O", 0.9982, 0.483, 0.6386], ["O", 0.7556, 0.9595, 0.6973], ["Ta", 0.0182, 0.8768, 0.8823], ["O", 0.0075, 0.9894, 0.6388], ["O", 0.1518, 0.2092, 0.8007], ["O", 0.6634, 0.8457, 0.9642], ["O", 0.676, 0.8126, 0.822], ["Al", 0.3428, 0.3345, 0.6531], ["O", 0.6546, 0.8668, 0.6402], ["O", 0.0464, 0.2847, 0.8537], ["O", 0.8433, 0.6526, 0.9644], ["Ta", 0.0288, 0.3503, 0.9339], ["Al", 0.4917, 0.1906, 0.7613], ["O", 0.9922, 0.4928, 0.9633], ["Al", 0.2917, 0.5161, 0.731], ["O", 0.4768, 0.9886, 0.6391], ["O", 0.1704, 0.8393, 0.6373], ["O", 0.8827, 0.2646, 0.7373], ["O", 0.3006, 0.5159, 0.6933], ["Al", 0.2184, 0.1158, 0.7035], ["O", 0.6316, 0.5667, 0.6956], ["Ta", 0.4856, 0.8081, 0.9365], ["O", 0.8446, 0.5254, 0.7422], ["Al", 0.8323, 0.338, 0.6596], ["O", 0.4071, 0.0023, 0.7606], ["O", 0.8471, 0.2414, 0.8081], ["O", 0.4909, 0.4874, 0.6384], ["O", 0.6729, 0.234, 0.763], ["O", 0.4926, 0.4686, 0.9635], ["Al", 0.4871, 0.3517, 0.8298], ["O", 0.9135, 0.7947, 0.6874], ["O", 0.8506, 0.167, 0.963], ["O", 0.5405, 0.6088, 0.8692], ["Al", 0.5411, 0.1352, 0.8749], ["O", 0.4374, 0.2855, 0.7886], ["Al", 0.6776, 0.6848, 0.8453], ["O", 0.4476, 0.65, 0.9144], ["O", 0.3323, 0.3568, 0.8464], ["O", 0.2703, 0.778, 0.8089], ["O", 0.1507, 0.334, 0.7422], ["O", 0.6932, 0.3431, 0.6382], ["Ta", 0.8817, 0.2978, 0.8468], ["O", 0.2897, 0.6175, 0.8609], ["O", 0.8779, 0.8912, 0.9062], ["O", 0.2627, 0.1376, 0.7429], ["Ta", 0.1788, 0.5392, 0.6661], ["O", 0.8222, 0.4692, 0.687], ["O", 0.0835, 0.0391, 0.8574], ["Ta", 0.6467, 0.9962, 0.6694], ["O", 0.7111, 0.1996, 0.6892], ["O", 0.859, 0.6766, 0.6395], ["Al", 0.1495, 0.2105, 0.8406], ["O", 0.382, 0.3617, 0.9079], ["O", 0.1535, 0.3449, 0.9644], ["Al", 0.3145, 0.8898, 0.6673], ["O", 0.659, 0.956, 0.9173], ["O", 0.7057, 0.6819, 0.7677], ["O", 0.3152, 0.6522, 0.6365], ["O", 0.1815, 0.8596, 0.9646], ["O", 0.4815, 0.1576, 0.9125], ["O", 0.8088, 0.1668, 0.6406], ["Ta", 0.3155, 0.9854, 0.9357], ["O", 0.9128, 0.4853, 0.8452], ["O", 0.0064, 0.362, 0.6852], ["O", 0.4469, 0.9518, 0.8621]]}, "definitions": "The barrier for holes is the channel's valence edge less the insulator's, and that for electrons is the insulator's conduction edge less the channel's. By our own rule, the glass's valence edge passes over one filled level for every 20 anions, which in oxides usually puts it 0.2 to 0.7 eV under the highest, and with nitrogen can put it further. Its conduction edge passes over up to as many empty levels that are spread over fewer than ten atoms.", "run_times": ["r²SCAN and HSE06 on the channel's crystal (8 atoms): 8 s on 16 vCPUs (Intel Xeon).", "melt, quench and vibrations of the glass with PET-MAD, 6 runs (108 atoms): 1,697 to 1,790 s each on 4 vCPUs (AMD EPYC).", "r²SCAN relaxation of the glass in the DFT code, 6 runs (108 atoms): 125 to 575 s each on 16 vCPUs (AMD EPYC).", "levels of the glass in the DFT code, once with HSE06 and twice with dielectric-dependent PBE0, 6 runs (108 atoms): 189 to 618 s each on 16 vCPUs (AMD EPYC, Intel Xeon).", "melt and quench of the insulator on the channel with PET-MAD, 10 runs (282 atoms): 605 to 2,704 s each on 16 vCPUs (AMD EPYC, Intel Xeon).", "r²SCAN relaxation of the stack in the DFT code, 10 runs (378 atoms): 206 to 705 s each on 16 vCPUs (AMD EPYC, Intel Xeon)."]}